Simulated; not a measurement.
{"formula": "Mn4Te3Se", "space_group": "P-6m2", "property": "altermagnetism and spin splitting", "method": {"name": "r²SCAN", "program": "dft", "known_error": "Its classing of a given order agreed with a second analysis for all 137 antiferromagnets in our tests, and r²SCAN overstated the largest splitting by 40% in the one metal that we set against photoemission (Yang et al., arXiv:2405.12575)."}, "notes": ["The remaining notes are on the crystal's structure and ground state.", "With spin–orbit coupling a gap in r²SCAN is usually too narrow, so it needn't be nearer the real one than the gap without.", "r²SCAN can choose the wrong magnetic order, or give one to a crystal that really has none."], "caution": "The crystal's structure or ground state is in some doubt; see the notes after the results.", "values": {"is_altermagnet": true, "largest_spin_moment_within_a_sphere_μB": 4.36, "wave_type": "g", "mean_splitting_in_the_top_1_eV_of_filled_states_eV": 0.093, "mean_splitting_in_the_bottom_1_eV_of_empty_states_eV": 0.021, "largest_splitting_in_those_filled_states_eV": 0.473, "is_clearly_below_other_sorts_of_order": true, "best_other_order_less_best_altermagnet_meV_per_magnetic_atom": 26}, "structure": {"cell": {"a": 4.05, "c": 13.105}, "sites": [["Mn", "2g", 0, 0, 0.1281], ["Mn", "2g", 0, 0, 0.3849], ["Te", "1c", "1/3", "2/3", 0], ["Te", "2i", "2/3", "1/3", 0.2563], ["Se", "1d", "1/3", "2/3", 0.5]], "relaxed_in": "r²SCAN", "starting_structure": "a calculated one from the Materials Project"}, "ground_state": {"method": "r²SCAN", "program": "dft", "energy_above_hull_meV_per_atom": 62, "magnetic_order": "antiferromagnetic"}, "notes_on_the_results": {"notes": ["In the calculated order, spins are opposed in all of the Mn2–Mn2 pairs at 3.02 Å and in all of the Mn1–Mn1 pairs at 3.36 Å. An element's sites are numbered as they come in the structure. The real crystal's pattern can be another.", "It is an altermagnet, of g-wave type. No translation or inversion takes one spin's atoms to the other's, but a sixfold rotoinversion does. So the two spins' bands are split, with a sign that changes across four surfaces through Γ. Of the orders that were searched, the best that isn't an altermagnet lies 26 meV per Mn higher. That compares the best order of each sort on the structure and k-points of the search's rougher runs, and so leaves out what each gains by relaxing. An order that alternates from cell to cell is no altermagnet. For each of the 3 distinct ways to double the cell, the one that is most like this order was also run, with no atom moved from this order's own relaxed structure. The lowest of those, which alternates across the (001) planes, lies 37 meV per Mn higher. The energy that is given for the best other order counts the lowest of the doubled cells too.", "The splittings leave out spin–orbit coupling, and are between each band and the same band of the other spin at its k-point. A mean splitting is over a mesh of 1,009 k-points that is skewed to keep off the planes where symmetry allows no splitting. The largest splitting found in the top 1 eV of the filled states is 0.47 eV, between −1.04 and −0.57 eV from the valence top, at a point near k = (0.19, 0, 0.31). Bands are paired in order of energy, which understates a splitting where they cross. Here k is in the reciprocal axes of the conventional cell.", "The remaining notes are on the crystal's structure and ground state.", "Without a U, the gap in r²SCAN of a compound with moments on an open d shell can be several times too narrow."]}, "run_times": {"this_property": ["r²SCAN single point with band energies (8 atoms, 243 k-points, bands at 504 k-points, spin-polarised): 50 s on 16 vCPUs (AMD EPYC).", "r²SCAN single point, 2 runs (spin-polarised): 25 s (16 atoms, 96 k-points) and 26 s (8 atoms, 192 k-points) on 4 vCPUs (AMD EPYC).", "r²SCAN single point, 2 runs (16 atoms, 96 k-points, spin-polarised): 18 s each on 16 vCPUs (AMD EPYC).", "Together these used 26 vCPU-minutes."]}}